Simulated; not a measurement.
{"formula": "Cu4Zr7S16", "space_group": "R3m", "property": "point defect", "of": {"defect": "Zr vacancy", "site": ["Zr", "3a", 0, 0, 0.8099]}, "method": {"name": "r²SCAN supercell at one k-point, searched from several starting structures in PBEsol, corrected for its size, and set against HSE06's band edges", "program": "VASP 6.6.1, with our DFT code for the band edges and the permittivity, and pydefect 0.10.1 for the correction"}, "notes": ["Charges from +2 to −4 were calculated, in a supercell of 81 atoms whose images lie 12.7 Å apart. There, at one mean-value k-point, away from Γ, VASP relaxed 36 defect structures with PBEsol, and then, with r²SCAN, the best at each charge that the defect held. A relaxation stops, often at its first step in the second functional, once it is predicted to gain under 4 meV more in the first or 8 meV in the second, and that gain is counted. One that runs out of steps may have up to 50 meV left. The size correction (after Kumagai and Oba) uses a static permittivity of 18 to 30 by axis, from our DFT code's perturbation theory with r²SCAN. That functional gives this crystal a direct gap of only 0.46 eV, so the permittivity is a rough one, from a coarse k-mesh that avoids the points of high symmetry. Of three sites it is on the one that is lowest at a charge of −4, by 0.17 and 0.43 eV in PBEsol. Its other charges were started only there, and on another site its levels may differ.", "The remaining notes are on the crystal's structure and ground state.", "r²SCAN puts Cu's and Ag's filled d levels too high, so such a compound's gap is typically 0.6 to 1.1 eV too narrow, and can close."], "caution": "Some of these results are doubtful; see the notes after them.", "structure": {"cell": {"a": 7.424, "c": 35.788}, "sites": [["Cu", "3a", 0, 0, 0], ["Cu", "3a", 0, 0, 0.119], ["Cu", "3a", 0, 0, 0.2866], ["Cu", "3a", 0, 0, 0.6202], ["Zr", "3a", 0, 0, 0.8099], ["Zr", "9b", 0.1616, 0.8384, 0.3891], ["Zr", "9b", 0.1676, 0.8324, 0.8931], ["S", "3a", 0, 0, 0.1845], ["S", "3a", 0, 0, 0.4304], ["S", "3a", 0, 0, 0.6838], ["S", "3a", 0, 0, 0.9341], ["S", "9b", 0.1612, 0.8388, 0.7658], ["S", "9b", 0.1678, 0.8322, 0.2642], ["S", "9b", 0.1694, 0.8306, 0.0176], ["S", "9b", 0.1743, 0.8257, 0.5178]], "relaxed_in": "r²SCAN", "starting_structure": "a guess, made by putting other elements into another crystal's structure, and relaxing or resizing it with learned potentials"}, "values": {"host_band_gap_eV": 1.09, "stable_charges": [2, 0, -2, -4], "further_charges_may_be_stable": true, "transition_levels": [{"charges": "+2/0", "above_valence_band_eV": 0.23, "below_conduction_band_eV": 0.86}, {"charges": "0/-2", "above_valence_band_eV": 0.6, "below_conduction_band_eV": 0.49}, {"charges": "-2/-4", "above_valence_band_eV": 0.88, "below_conduction_band_eV": 0.21}], "formation_energy_with_fermi_level_at_valence_band_top_eV": {"+2": 2.33, "0": 2.8, "-2": 4.0, "-4": 5.75}, "formation_energy_with_fermi_level_in_mid_gap_eV": 2.8, "growth_for_these_energies": {"favours_the_defect": "most", "chemical_potentials_from_elements_at_0_K_eV": {"Zr": -4.85}, "in_equilibrium_with": ["solid CuS from the Materials Project", "solid ZrS₃ from the Materials Project"]}, "opposite_growth": {"chemical_potentials_from_elements_at_0_K_eV": {"Zr": -3.76}, "in_equilibrium_with": ["solid CuZr₂S₄ from the Materials Project"], "adds_to_formation_energy_eV": 1.09}}, "ground_state": {"method": "r²SCAN", "program": "our DFT code", "energy_above_hull_meV_per_atom": 0, "magnetic_order": "none"}, "notes_on_the_results": {"notes": ["Aligned by the mean electrostatic potential, HSE06's valence-band top lies 0.50 eV below r²SCAN's, and its conduction-band bottom 0.13 eV above r²SCAN's, whose gap is 0.46 eV with the supercell's settings. Unless it is said below, a deep level stays put while those edges move, so its depth changes by that edge's shift.", "The level (+2/0) takes more than one electron at once, and there the charge +1 lies at most 0.23 eV higher (which is what a free hole adds to the charge of 0), so the size of any negative U isn't known. The level (0/−2) takes more than one electron at once (negative U), and there the charge −1 lies 0.52 eV higher by a hydrogen-like estimate. The level (−2/−4) is where those two charges cross, but the charge −3 may be stable between them, since no state was found that holds its hole, but with a calculated band mass of 0.93 free-electron masses that would be bound too tightly for a hydrogen-like model. The charge of −2 may not be stable at all, since the state at a charge of −3 may lie lower.", "At a charge of −4, its 6 nearest S (at first 2.52 to 2.61 Å away) move about 0.1 Å outwards. At a charge of −2, its 6 nearest S (at first 2.52 to 2.61 Å away) move by up to 0.2 Å outwards and 0.6 Å inwards, and two S have formed a bond of 2.08 Å. At a charge of 0, one S atom nearby moves 2.0 Å towards the site, and then has 2 S at 2.08 Å. At a charge of +2, one S atom nearby moves 2.8 Å, into the empty site, and then has 3 S at 2.07 to 2.15 Å.", "At a charge of −2 or above, the vacancy's holes can bond the anions around it in many ways. So further starting structures brought those anions together, or moved one towards the empty site. The most promising new structures, if any, were also relaxed in r²SCAN, and count where it finds them clearly lower. A still lower one isn't ruled out. That near the valence-band top, and at so high a charge, (+2/0) may not lie in the gap at all, given the error of the correction for the cell's size.", "These further numbers aren't settled. With a calculated band mass of 0.93 free-electron masses, a hydrogen-like model would bind the hole at a charge of −3 by roughly 0.31 eV, though it doesn't hold for so tight an orbit.", "With the Fermi level at the conduction-band bottom, Cu on Zr's site and a distant vacancy of Cu together cost 0.6 eV less, so there this vacancy may turn into such a pair.", "The level (+2/0) lies inside r²SCAN's own valence band, and would leave the gap if it moved with that edge to HSE06's. At a charge of +2 it has in effect become S on Zr's site beside a vacancy of S. No barrier to that change was calculated, so a plain vacancy may persist, with other levels. Only the nearest neighbours are listed, so longer bonds may be left out."], "on_the_method": {"known_error": "This sort of defect wasn't checked systematically, but donors' levels deeper than 0.1 eV were 0.4 eV from measured ones on average, and anion vacancies' 0.6 eV; formation energies were 0.5 eV off for Schottky and Frenkel pairs, nearly all in halides, and a like calculation of neutral oxygen vacancies was 0.8 eV off."}}, "run_times": {"this_property": ["Our DFT code, r²SCAN single point (27 atoms, 25 k-points): 12 s on 4 vCPUs (AMD EPYC).", "Our DFT code, HSE06 single point (27 atoms, 32 k-points): 97 s on 32 vCPUs (Intel Xeon).", "Our DFT code, r²SCAN single point with band energies (27 atoms, 32 k-points, bands at 4 k-points): 12 s on 4 vCPUs (AMD EPYC).", "Our DFT code, r²SCAN DFPT permittivity and Born charges with their ground state (27 atoms, 25 k-points): 15 min on 16 vCPUs (AMD EPYC).", "Our DFT code, r²SCAN DFPT Γ-point phonons with their ground state (27 atoms, 25 k-points): 4.1 h on 16 vCPUs (Intel Xeon).", "pydefect, finite-size charge corrections, 34 runs: 2 to 5 s each on 4 vCPUs, summing to 81 s.", "Its runs, timed or not, include those on the perfect crystal, and any on an element, but not those behind its hull of competing phases."]}}